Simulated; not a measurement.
{"material": "amorphous Ba₀.₅P₀.₅O₁.₅N₀.₁₇ on GaN", "family": "amorphous insulators on GaN and silicon carbide", "design": {"channel": "GaN", "host": "Ba", "guest": "P", "share": 0.5, "nitrogen": 0.1}, "what": "one periodic stack of amorphous Ba₀.₅P₀.₅O₁.₅N₀.₁₇ and GaN(0001), with two interfaces", "formula": "Ba20Ga120H18N128O67P20", "method": "Quenched from the melt with the learned potential PET-MAD, and partly relaxed in r²SCAN with the channel's inner planes held. The barriers use this stack's line-up, HSE06 edges for the channel, and dielectric-dependent PBE0 edges for the vibrating glass. The channel is two mirrored halves, whose backs are capped with hydrogen and face each other across a gap.", "check_against_measurements": {"summary": "Barriers for holes were compared with 18 photoemission values from three groups, mostly of simple oxides on GaN. A change of insulator within one group's values was 0.63 eV off, against 1.03 eV for predicting no change, but among the metal oxides alone it was hardly better than predicting no change. Barriers for electrons failed the same check (1.6 eV off, no better than no change), and oxynitrides, the interface's own dipole and the other properties are unchecked.", "properties": {"barrier for holes": {"bar": "missed, with an error in a change of 0.63 eV, where 0.5 was allowed and predicting no change gives 1.03", "least_change_taken_as_resolved": "0.65 eV"}}, "failed": {"barrier for electrons": "an error in a change of 1.63 eV, against a bar of 0.50 and 1.60 for predicting no change"}}, "known_limit": "Against 12 measured cases on GaN and SiC, ten of this method's conduction edges were within about 0.8 eV, as often high as low. MgO's was about 3 eV too low, and that of an oxide of Al and Ti 1.5 eV too high. So a change in the barrier for electrons between insulators was no better than predicting none.", "caveats": ["By our own rule, a cell is partly crystallised if its cations' strongest Bragg peak is over half a perfect crystal's. Glassy ones have 0.15 to 0.4 of it, and some lie between.", "The hybrid's gaps of these glasses can miss those of real films by about 2 eV either way. Silica's is 9.9 eV against a measured 8.9 (Afanas'ev and Stesmans, 2000), and MgO's barriers on GaN are 2.3 eV for holes and 0.1 for electrons, against a measured 1.2 and 2.8 (Supardan and colleagues, 2019)."], "quench_ps": 13.8, "partly_crystallised": false, "strongest_bragg_peak_of_the_cations": 0.221, "barriers_ev": {"electrons": 2.503, "holes": 1.308}, "r2scan_gap_at_one_k_point_ev": 2.183, "largest_force_left_ev_angstrom": 0.758, "structure_from_learned_potential": {"lattice_angstrom": [[9.567, 5.524, 0.0], [-9.567, 5.524, 0.0], [0.0, 0.0, 49.207]], "sites_fractional": [["Ga", 0.0013, 0.4971, 0.5708], ["Ga", 0.1741, 0.8384, 0.5668], ["Ga", 0.0037, 1.0, 0.5686], ["Ga", 0.1663, 0.3381, 0.5715], ["Ga", 0.3365, 0.6791, 0.57], ["Ga", 0.3398, 0.1682, 0.569], ["Ga", 0.5045, 0.5047, 0.5687], ["Ga", 0.6639, 0.8344, 0.5747], ["Ga", 0.5269, 0.0107, 0.5751], ["Ga", 0.6668, 0.3378, 0.5666], ["Ga", 0.8398, 0.6729, 0.5691], ["Ga", 0.8211, 0.1572, 0.5694], ["N", 0.1645, 0.6639, 0.5567], ["N", 0.343, 0.0047, 0.5571], ["N", 0.1706, 0.1721, 0.559], ["N", 0.3346, 0.5066, 0.5591], ["N", 0.504, 0.8386, 0.5578], ["N", 0.4997, 0.3378, 0.5552], ["N", 0.672, 0.6699, 0.5578], ["N", 0.8358, 0.9948, 0.5576], ["N", 0.6666, 0.1758, 0.5549], ["N", 0.839, 0.5051, 0.5579], ["N", 0.0051, 0.836, 0.5556], ["N", 0.9956, 0.3274, 0.5582], ["Ga", 0.1664, 0.6658, 0.5171], ["Ga", 0.3367, 0.0015, 0.5178], ["Ga", 0.1674, 0.1677, 0.5178], ["Ga", 0.3335, 0.5012, 0.518], ["Ga", 0.5016, 0.8356, 0.5183], ["Ga", 0.4997, 0.3337, 0.5163], ["Ga", 0.6676, 0.6683, 0.5179], ["Ga", 0.8326, 0.9981, 0.5179], ["Ga", 0.6651, 0.1661, 0.5166], ["Ga", 0.8346, 0.5009, 0.5174], ["Ga", 0.0006, 0.8337, 0.5164], ["Ga", 0.9987, 0.3318, 0.5179], ["N", 0.0, 0.5, 0.5044], ["N", 0.1667, 0.8333, 0.5044], ["N", 0.0, 0.0, 0.5044], ["N", 0.1667, 0.3333, 0.5044], ["N", 0.3333, 0.6667, 0.5044], ["N", 0.3333, 0.1667, 0.5044], ["N", 0.5, 0.5, 0.5044], ["N", 0.6667, 0.8333, 0.5044], ["N", 0.5, 0.0, 0.5044], ["N", 0.6667, 0.3333, 0.5044], ["N", 0.8333, 0.6667, 0.5044], ["N", 0.8333, 0.1667, 0.5044], ["Ga", 0.0, 0.5, 0.4646], ["Ga", 0.1667, 0.8333, 0.4646], ["Ga", 0.0, 0.0, 0.4646], ["Ga", 0.1667, 0.3333, 0.4646], ["Ga", 0.3333, 0.6667, 0.4646], ["Ga", 0.3333, 0.1667, 0.4646], ["Ga", 0.5, 0.5, 0.4646], ["Ga", 0.6667, 0.8333, 0.4646], ["Ga", 0.5, 0.0, 0.4646], ["Ga", 0.6667, 0.3333, 0.4646], ["Ga", 0.8333, 0.6667, 0.4646], ["Ga", 0.8333, 0.1667, 0.4646], ["N", 0.1667, 0.6667, 0.4516], ["N", 0.3333, 1.0, 0.4516], ["N", 0.1667, 0.1667, 0.4516], ["N", 0.3333, 0.5, 0.4516], ["N", 0.5, 0.8333, 0.4516], ["N", 0.5, 0.3333, 0.4516], ["N", 0.6667, 0.6667, 0.4516], ["N", 0.8333, 1.0, 0.4516], ["N", 0.6667, 0.1667, 0.4516], ["N", 0.8333, 0.5, 0.4516], ["N", 0.0, 0.8333, 0.4516], ["N", 1.0, 0.3333, 0.4516], ["Ga", 0.1667, 0.6667, 0.4119], ["Ga", 0.3333, 1.0, 0.4119], ["Ga", 0.1667, 0.1667, 0.4119], ["Ga", 0.3333, 0.5, 0.4119], ["Ga", 0.5, 0.8333, 0.4119], ["Ga", 0.5, 0.3333, 0.4119], ["Ga", 0.6667, 0.6667, 0.4119], ["Ga", 0.8333, 1.0, 0.4119], ["Ga", 0.6667, 0.1667, 0.4119], ["Ga", 0.8333, 0.5, 0.4119], ["Ga", 0.0, 0.8333, 0.4119], ["Ga", 1.0, 0.3333, 0.4119], ["N", 0.0, 0.5, 0.3988], ["N", 0.1667, 0.8333, 0.3988], ["N", 0.0, 0.0, 0.3988], ["N", 0.1667, 0.3333, 0.3988], ["N", 0.3333, 0.6667, 0.3988], ["N", 0.3333, 0.1667, 0.3988], ["N", 0.5, 0.5, 0.3988], ["N", 0.6667, 0.8333, 0.3988], ["N", 0.5, 0.0, 0.3988], ["N", 0.6667, 0.3333, 0.3988], ["N", 0.8333, 0.6667, 0.3988], ["N", 0.8333, 0.1667, 0.3988], ["Ga", 0.0, 0.5, 0.3591], ["Ga", 0.1667, 0.8333, 0.3591], ["Ga", 0.0, 0.0, 0.3591], ["Ga", 0.1667, 0.3333, 0.3591], ["Ga", 0.3333, 0.6667, 0.3591], ["Ga", 0.3333, 0.1667, 0.3591], ["Ga", 0.5, 0.5, 0.3591], ["Ga", 0.6667, 0.8333, 0.3591], ["Ga", 0.5, 0.0, 0.3591], ["Ga", 0.6667, 0.3333, 0.3591], ["Ga", 0.8333, 0.6667, 0.3591], ["Ga", 0.8333, 0.1667, 0.3591], ["N", 0.1667, 0.6667, 0.3461], ["N", 0.3333, 1.0, 0.3461], ["N", 0.1667, 0.1667, 0.3461], ["N", 0.3333, 0.5, 0.3461], ["N", 0.5, 0.8333, 0.3461], ["N", 0.5, 0.3333, 0.3461], ["N", 0.6667, 0.6667, 0.3461], ["N", 0.8333, 1.0, 0.3461], ["N", 0.6667, 0.1667, 0.3461], ["N", 0.8333, 0.5, 0.3461], ["N", 0.0, 0.8333, 0.3461], ["N", 1.0, 0.3333, 0.3461], ["H", 0.3333, 1.0, 0.3253], ["H", 0.1667, 0.1667, 0.3253], ["H", 0.3333, 0.5, 0.3253], ["H", 0.5, 0.8333, 0.3253], ["H", 0.6667, 0.6667, 0.3253], ["H", 0.6667, 0.1667, 0.3253], ["H", 0.8333, 0.5, 0.3253], ["H", 0.0, 0.8333, 0.3253], ["H", 1.0, 0.3333, 0.3253], ["Ga", 0.004, 0.4971, 0.0009], ["Ga", 0.1656, 0.8273, 0.0], ["Ga", 0.9994, 0.9878, 0.9982], ["Ga", 0.1956, 0.3353, 0.001], ["Ga", 0.3345, 0.6678, 0.0037], ["Ga", 0.3533, 0.1873, 0.9956], ["Ga", 0.5045, 0.4924, 0.9991], ["Ga", 0.6677, 0.8399, 0.0019], ["Ga", 0.5023, 0.0111, 0.9978], ["Ga", 0.6439, 0.3139, 0.0031], ["Ga", 0.8031, 0.6428, 0.9986], ["Ga", 0.8373, 0.1655, 0.9978], ["N", 0.1643, 0.6637, 0.0146], ["N", 0.3293, 0.9995, 0.0106], ["N", 0.1663, 0.1532, 0.0114], ["N", 0.3437, 0.5083, 0.0148], ["N", 0.4993, 0.8394, 0.0129], ["N", 0.4985, 0.3375, 0.0171], ["N", 0.6611, 0.6729, 0.0144], ["N", 0.8412, 0.0018, 0.0124], ["N", 0.6726, 0.163, 0.0139], ["N", 0.828, 0.487, 0.0108], ["N", 0.9884, 0.815, 0.0099], ["N", 0.012, 0.3313, 0.0101], ["Ga", 0.1664, 0.6667, 0.0537], ["Ga", 0.3337, 0.0013, 0.0512], ["Ga", 0.1671, 0.1637, 0.0518], ["Ga", 0.3355, 0.501, 0.0536], ["Ga", 0.5005, 0.8351, 0.0527], ["Ga", 0.4987, 0.3337, 0.0547], ["Ga", 0.6652, 0.6669, 0.0531], ["Ga", 0.8352, 0.0008, 0.0524], ["Ga", 0.6673, 0.1651, 0.053], ["Ga", 0.8325, 0.4985, 0.0522], ["Ga", 0.998, 0.8307, 0.0516], ["Ga", 0.0015, 0.332, 0.0517], ["N", 0.0, 0.5, 0.0658], ["N", 0.1667, 0.8333, 0.0658], ["N", 0.0, 0.0, 0.0658], ["N", 0.1667, 0.3333, 0.0658], ["N", 0.3333, 0.6667, 0.0658], ["N", 0.3333, 0.1667, 0.0658], ["N", 0.5, 0.5, 0.0658], ["N", 0.6667, 0.8333, 0.0658], ["N", 0.5, 0.0, 0.0658], ["N", 0.6667, 0.3333, 0.0658], ["N", 0.8333, 0.6667, 0.0658], ["N", 0.8333, 0.1667, 0.0658], ["Ga", 0.0, 0.5, 0.1056], ["Ga", 0.1667, 0.8333, 0.1056], ["Ga", 0.0, 0.0, 0.1056], ["Ga", 0.1667, 0.3333, 0.1056], ["Ga", 0.3333, 0.6667, 0.1056], ["Ga", 0.3333, 0.1667, 0.1056], ["Ga", 0.5, 0.5, 0.1056], ["Ga", 0.6667, 0.8333, 0.1056], ["Ga", 0.5, 0.0, 0.1056], ["Ga", 0.6667, 0.3333, 0.1056], ["Ga", 0.8333, 0.6667, 0.1056], ["Ga", 0.8333, 0.1667, 0.1056], ["N", 0.1667, 0.6667, 0.1186], ["N", 0.3333, 1.0, 0.1186], ["N", 0.1667, 0.1667, 0.1186], ["N", 0.3333, 0.5, 0.1186], ["N", 0.5, 0.8333, 0.1186], ["N", 0.5, 0.3333, 0.1186], ["N", 0.6667, 0.6667, 0.1186], ["N", 0.8333, 1.0, 0.1186], ["N", 0.6667, 0.1667, 0.1186], ["N", 0.8333, 0.5, 0.1186], ["N", 0.0, 0.8333, 0.1186], ["N", 1.0, 0.3333, 0.1186], ["Ga", 0.1667, 0.6667, 0.1583], ["Ga", 0.3333, 1.0, 0.1583], ["Ga", 0.1667, 0.1667, 0.1583], ["Ga", 0.3333, 0.5, 0.1583], ["Ga", 0.5, 0.8333, 0.1583], ["Ga", 0.5, 0.3333, 0.1583], ["Ga", 0.6667, 0.6667, 0.1583], ["Ga", 0.8333, 1.0, 0.1583], ["Ga", 0.6667, 0.1667, 0.1583], ["Ga", 0.8333, 0.5, 0.1583], ["Ga", 0.0, 0.8333, 0.1583], ["Ga", 1.0, 0.3333, 0.1583], ["N", 0.0, 0.5, 0.1713], ["N", 0.1667, 0.8333, 0.1713], ["N", 0.0, 0.0, 0.1713], ["N", 0.1667, 0.3333, 0.1713], ["N", 0.3333, 0.6667, 0.1713], ["N", 0.3333, 0.1667, 0.1713], ["N", 0.5, 0.5, 0.1713], ["N", 0.6667, 0.8333, 0.1713], ["N", 0.5, 0.0, 0.1713], ["N", 0.6667, 0.3333, 0.1713], ["N", 0.8333, 0.6667, 0.1713], ["N", 0.8333, 0.1667, 0.1713], ["Ga", 0.0, 0.5, 0.2111], ["Ga", 0.1667, 0.8333, 0.2111], ["Ga", 0.0, 0.0, 0.2111], ["Ga", 0.1667, 0.3333, 0.2111], ["Ga", 0.3333, 0.6667, 0.2111], ["Ga", 0.3333, 0.1667, 0.2111], ["Ga", 0.5, 0.5, 0.2111], ["Ga", 0.6667, 0.8333, 0.2111], ["Ga", 0.5, 0.0, 0.2111], ["Ga", 0.6667, 0.3333, 0.2111], ["Ga", 0.8333, 0.6667, 0.2111], ["Ga", 0.8333, 0.1667, 0.2111], ["N", 0.1667, 0.6667, 0.2241], ["N", 0.3333, 1.0, 0.2241], ["N", 0.1667, 0.1667, 0.2241], ["N", 0.3333, 0.5, 0.2241], ["N", 0.5, 0.8333, 0.2241], ["N", 0.5, 0.3333, 0.2241], ["N", 0.6667, 0.6667, 0.2241], ["N", 0.8333, 1.0, 0.2241], ["N", 0.6667, 0.1667, 0.2241], ["N", 0.8333, 0.5, 0.2241], ["N", 0.0, 0.8333, 0.2241], ["N", 1.0, 0.3333, 0.2241], ["H", 0.3333, 1.0, 0.2449], ["H", 0.1667, 0.1667, 0.2449], ["H", 0.3333, 0.5, 0.2449], ["H", 0.5, 0.8333, 0.2449], ["H", 0.6667, 0.6667, 0.2449], ["H", 0.6667, 0.1667, 0.2449], ["H", 0.8333, 0.5, 0.2449], ["H", 0.0, 0.8333, 0.2449], ["H", 1.0, 0.3333, 0.2449], ["O", 0.8751, 0.7451, 0.8751], ["P", 0.9834, 0.0059, 0.8087], ["Ba", 0.8921, 0.7107, 0.7726], ["O", 0.0365, 0.5263, 0.9615], ["P", 0.5683, 0.8929, 0.7052], ["O", 0.1701, 0.7684, 0.7632], ["O", 0.0173, 0.9653, 0.9584], ["O", 0.9553, 0.9841, 0.6758], ["O", 0.1661, 0.2602, 0.723], ["O", 0.299, 0.6351, 0.9655], ["O", 0.2158, 0.5782, 0.745], ["O", 0.0517, 0.8381, 0.6979], ["O", 0.3376, 0.7099, 0.7896], ["O", 0.0964, 0.9769, 0.7963], ["O", 0.3113, 0.7156, 0.6075], ["P", 0.5225, 0.4072, 0.8937], ["O", 0.8953, 0.7022, 0.6077], ["N", 0.8292, 0.4347, 0.7845], ["Ba", 0.3909, 0.0002, 0.9193], ["O", 0.6816, 0.1627, 0.7775], ["O", 0.4452, 0.9134, 0.7147], ["N", 0.1063, 0.5401, 0.7938], ["O", 0.4213, 0.3246, 0.7934], ["P", 0.6792, 0.9988, 0.9505], ["Ba", 0.3542, 0.0524, 0.7705], ["O", 0.6444, 0.3418, 0.6046], ["N", 0.166, 0.8403, 0.6063], ["P", 0.3173, 0.2868, 0.72], ["Ba", 0.0808, 0.2557, 0.935], ["Ba", 0.6553, 0.9223, 0.7854], ["O", 0.2884, 0.502, 0.8211], ["O", 0.5398, 0.2891, 0.9064], ["Ba", 0.9423, 0.214, 0.6982], ["O", 0.966, 0.1149, 0.7926], ["O", 0.6932, 0.3862, 0.6954], ["P", 0.1806, 0.6541, 0.952], ["O", 0.5129, 0.2055, 0.9739], ["Ba", 0.2332, 0.3017, 0.8574], ["O", 0.3868, 0.4008, 0.9043], ["P", 0.0634, 0.4007, 0.628], ["O", 0.192, 0.7921, 0.9624], ["Ba", 0.62, 0.3078, 0.8276], ["O", 0.2018, 0.6555, 0.9217], ["O", 0.533, 0.9752, 0.9614], ["P", 0.8169, 0.6527, 0.8996], ["Ba", 0.1775, 0.3335, 0.7736], ["O", 0.864, 0.7587, 0.9266], ["P", 0.5086, 0.3331, 0.6165], ["O", 0.0121, 0.9639, 0.6072], ["P", 0.513, 0.4004, 0.7679], ["O", 0.9534, 0.0105, 0.9124], ["O", 0.9962, 0.469, 0.6092], ["P", 0.7281, 0.305, 0.7637], ["O", 0.0418, 0.2927, 0.8874], ["O", 0.5031, 0.4644, 0.6063], ["O", 0.3262, 0.3457, 0.9734], ["O", 0.5072, 0.3878, 0.8627], ["Ba", 0.196, 0.7034, 0.6963], ["O", 0.6681, 0.024, 0.6878], ["O", 0.6153, 0.1169, 0.8588], ["O", 0.1518, 0.5042, 0.6501], ["P", 0.0275, 0.8396, 0.617], ["Ba", 0.8061, 0.0353, 0.8728], ["O", 0.4361, 0.977, 0.6096], ["Ba", 0.423, 0.5966, 0.641], ["O", 0.5112, 0.7598, 0.6866], ["O", 0.882, 0.5605, 0.9046], ["O", 0.1627, 0.3722, 0.6094], ["O", 0.7014, 0.0587, 0.597], ["Ba", 0.8213, 0.4948, 0.6481], ["O", 0.9447, 0.2679, 0.6406], ["P", 0.9434, 0.4902, 0.8075], ["O", 0.5285, 0.3442, 0.6468], ["Ba", 0.5147, 0.6244, 0.9382], ["O", 0.9575, 0.6269, 0.8186], ["N", 0.8106, 0.3192, 0.7354], ["O", 0.6175, 0.7684, 0.6091], ["O", 0.2257, 0.6811, 0.8386], ["P", 0.9956, 0.9182, 0.928], ["Ba", 0.4711, 0.1419, 0.6845], ["P", 0.2005, 0.6532, 0.7688], ["O", 0.8409, 0.8688, 0.8083], ["O", 0.683, 0.8673, 0.9632], ["Ba", 0.7344, 0.3748, 0.942], ["O", 0.4219, 0.0332, 0.8231], ["Ba", 0.7605, 0.9762, 0.6395], ["O", 0.1237, 0.9239, 0.9155], ["P", 0.3073, 0.8447, 0.6199], ["O", 0.6453, 0.8731, 0.7296], ["O", 0.9271, 0.3903, 0.8302], ["P", 0.4858, 0.9859, 0.8467], ["P", 0.9583, 0.8492, 0.6772], ["O", 0.8472, 0.5735, 0.7278], ["O", 0.9462, 0.4668, 0.6946], ["O", 0.3759, 0.2015, 0.6068], ["P", 0.2468, 0.6089, 0.8153], ["O", 0.3164, 0.1469, 0.7234], ["N", 0.6505, 0.5616, 0.9024], ["P", 0.8236, 0.4387, 0.7143], ["O", 0.8135, 0.7198, 0.6736], ["O", 0.5391, 0.8911, 0.8354], ["Ba", 0.6141, 0.5968, 0.7123], ["O", 0.0298, 0.0551, 0.8386], ["O", 0.3846, 0.3572, 0.693], ["Ba", 0.052, 0.5136, 0.8781], ["O", 0.6548, 0.9744, 0.9198], ["N", 0.5867, 0.3115, 0.7589], ["O", 0.3711, 0.9219, 0.869], ["N", 0.8092, 0.1468, 0.9592], ["O", 0.6185, 0.5564, 0.7725], ["N", 0.4068, 0.3951, 0.7445], ["Ba", 0.1183, 0.8605, 0.848], ["O", 0.0385, 0.8404, 0.6483], ["O", 0.6599, 0.5375, 0.9714], ["O", 0.3042, 0.8413, 0.6504]]}, "structure_after_r2scan": {"lattice_angstrom": [[9.567, 5.524, 0.0], [-9.567, 5.524, 0.0], [0.0, 0.0, 49.207]], "sites_fractional": [["Ga", 0.9984, 0.4949, 0.5707], ["Ga", 0.1714, 0.835, 0.5672], ["Ga", 0.0025, 0.9983, 0.5685], ["Ga", 0.1621, 0.334, 0.5712], ["Ga", 0.3335, 0.6736, 0.5704], ["Ga", 0.338, 0.1665, 0.569], ["Ga", 0.5027, 0.5038, 0.5703], ["Ga", 0.6586, 0.8345, 0.5761], ["Ga", 0.5192, 0.0039, 0.5748], ["Ga", 0.6647, 0.3363, 0.567], ["Ga", 0.8376, 0.6721, 0.569], ["Ga", 0.8174, 0.1519, 0.5693], ["N", 0.1624, 0.6613, 0.5567], ["N", 0.3402, 0.002, 0.5573], ["N", 0.1694, 0.1702, 0.5587], ["N", 0.3319, 0.5025, 0.5594], ["N", 0.4988, 0.8339, 0.5576], ["N", 0.4981, 0.3371, 0.5556], ["N", 0.6692, 0.6681, 0.5583], ["N", 0.8346, 0.9918, 0.5574], ["N", 0.6633, 0.1731, 0.5553], ["N", 0.8367, 0.5036, 0.5579], ["N", 0.004, 0.8342, 0.5555], ["N", 0.9919, 0.3247, 0.558], ["Ga", 0.1663, 0.6656, 0.5172], ["Ga", 0.3363, 0.001, 0.5179], ["Ga", 0.1672, 0.1675, 0.5178], ["Ga", 0.3336, 0.501, 0.5182], ["Ga", 0.5009, 0.8347, 0.5184], ["Ga", 0.4996, 0.334, 0.5167], ["Ga", 0.6669, 0.6681, 0.5183], ["Ga", 0.8323, 0.9974, 0.5179], ["Ga", 0.6648, 0.166, 0.5168], ["Ga", 0.8343, 0.5008, 0.5175], ["Ga", 0.0004, 0.8334, 0.5164], ["Ga", 0.9981, 0.3314, 0.5179], ["N", 0.0, 0.5, 0.5044], ["N", 0.1667, 0.8333, 0.5044], ["N", 0.0, 0.0, 0.5044], ["N", 0.1667, 0.3333, 0.5044], ["N", 0.3333, 0.6667, 0.5044], ["N", 0.3333, 0.1667, 0.5044], ["N", 0.5, 0.5, 0.5044], ["N", 0.6667, 0.8333, 0.5044], ["N", 0.5, 0.0, 0.5044], ["N", 0.6667, 0.3333, 0.5044], ["N", 0.8333, 0.6667, 0.5044], ["N", 0.8333, 0.1667, 0.5044], ["Ga", 0.0, 0.5, 0.4646], ["Ga", 0.1667, 0.8333, 0.4646], ["Ga", 0.0, 0.0, 0.4646], ["Ga", 0.1667, 0.3333, 0.4646], ["Ga", 0.3333, 0.6667, 0.4646], ["Ga", 0.3333, 0.1667, 0.4646], ["Ga", 0.5, 0.5, 0.4646], ["Ga", 0.6667, 0.8333, 0.4646], ["Ga", 0.5, 0.0, 0.4646], ["Ga", 0.6667, 0.3333, 0.4646], ["Ga", 0.8333, 0.6667, 0.4646], ["Ga", 0.8333, 0.1667, 0.4646], ["N", 0.1667, 0.6667, 0.4516], ["N", 0.3333, 1.0, 0.4516], ["N", 0.1667, 0.1667, 0.4516], ["N", 0.3333, 0.5, 0.4516], ["N", 0.5, 0.8333, 0.4516], ["N", 0.5, 0.3333, 0.4516], ["N", 0.6667, 0.6667, 0.4516], ["N", 0.8333, 1.0, 0.4516], ["N", 0.6667, 0.1667, 0.4516], ["N", 0.8333, 0.5, 0.4516], ["N", 0.0, 0.8333, 0.4516], ["N", 1.0, 0.3333, 0.4516], ["Ga", 0.1667, 0.6667, 0.4119], ["Ga", 0.3333, 1.0, 0.4119], ["Ga", 0.1667, 0.1667, 0.4119], ["Ga", 0.3333, 0.5, 0.4119], ["Ga", 0.5, 0.8333, 0.4119], ["Ga", 0.5, 0.3333, 0.4119], ["Ga", 0.6667, 0.6667, 0.4119], ["Ga", 0.8333, 1.0, 0.4119], ["Ga", 0.6667, 0.1667, 0.4119], ["Ga", 0.8333, 0.5, 0.4119], ["Ga", 0.0, 0.8333, 0.4119], ["Ga", 1.0, 0.3333, 0.4119], ["N", 0.0, 0.5, 0.3988], ["N", 0.1667, 0.8333, 0.3988], ["N", 0.0, 0.0, 0.3988], ["N", 0.1667, 0.3333, 0.3988], ["N", 0.3333, 0.6667, 0.3988], ["N", 0.3333, 0.1667, 0.3988], ["N", 0.5, 0.5, 0.3988], ["N", 0.6667, 0.8333, 0.3988], ["N", 0.5, 0.0, 0.3988], ["N", 0.6667, 0.3333, 0.3988], ["N", 0.8333, 0.6667, 0.3988], ["N", 0.8333, 0.1667, 0.3988], ["Ga", 0.0, 0.5, 0.3591], ["Ga", 0.1667, 0.8333, 0.3591], ["Ga", 0.0, 0.0, 0.3591], ["Ga", 0.1667, 0.3333, 0.3591], ["Ga", 0.3333, 0.6667, 0.3591], ["Ga", 0.3333, 0.1667, 0.3591], ["Ga", 0.5, 0.5, 0.3591], ["Ga", 0.6667, 0.8333, 0.3591], ["Ga", 0.5, 0.0, 0.3591], ["Ga", 0.6667, 0.3333, 0.3591], ["Ga", 0.8333, 0.6667, 0.3591], ["Ga", 0.8333, 0.1667, 0.3591], ["N", 0.1667, 0.6667, 0.3461], ["N", 0.3333, 1.0, 0.3461], ["N", 0.1667, 0.1667, 0.3461], ["N", 0.3333, 0.5, 0.3461], ["N", 0.5, 0.8333, 0.3461], ["N", 0.5, 0.3333, 0.3461], ["N", 0.6667, 0.6667, 0.3461], ["N", 0.8333, 1.0, 0.3461], ["N", 0.6667, 0.1667, 0.3461], ["N", 0.8333, 0.5, 0.3461], ["N", 0.0, 0.8333, 0.3461], ["N", 1.0, 0.3333, 0.3461], ["H", 0.3333, 1.0, 0.3253], ["H", 0.1667, 0.1667, 0.3253], ["H", 0.3333, 0.5, 0.3253], ["H", 0.5, 0.8333, 0.3253], ["H", 0.6667, 0.6667, 0.3253], ["H", 0.6667, 0.1667, 0.3253], ["H", 0.8333, 0.5, 0.3253], ["H", 0.0, 0.8333, 0.3253], ["H", 1.0, 0.3333, 0.3253], ["Ga", 0.0021, 0.498, 0.0006], ["Ga", 0.1662, 0.83, 0.0001], ["Ga", 0.9989, 0.9904, 0.9985], ["Ga", 0.1902, 0.3301, 0.0007], ["Ga", 0.3324, 0.6656, 0.0038], ["Ga", 0.3505, 0.194, 0.9943], ["Ga", 0.5117, 0.5024, 0.9988], ["Ga", 0.6685, 0.8415, 0.0017], ["Ga", 0.5007, 0.006, 0.9988], ["Ga", 0.6412, 0.3133, 0.0018], ["Ga", 0.8053, 0.6473, 0.999], ["Ga", 0.8361, 0.1678, 0.9976], ["N", 0.1637, 0.6645, 0.0145], ["N", 0.3308, 0.0025, 0.0103], ["N", 0.164, 0.1517, 0.0128], ["N", 0.3433, 0.5053, 0.0137], ["N", 0.498, 0.8365, 0.0132], ["N", 0.4978, 0.3412, 0.0163], ["N", 0.6644, 0.6777, 0.0151], ["N", 0.8403, 0.004, 0.0125], ["N", 0.6694, 0.1633, 0.0138], ["N", 0.8263, 0.4872, 0.0105], ["N", 0.9894, 0.8174, 0.0102], ["N", 0.0111, 0.3329, 0.0102], ["Ga", 0.1661, 0.6669, 0.0536], ["Ga", 0.3337, 0.0022, 0.0511], ["Ga", 0.1668, 0.1635, 0.0521], ["Ga", 0.3358, 0.5003, 0.0531], ["Ga", 0.5005, 0.8347, 0.0529], ["Ga", 0.4984, 0.3338, 0.0541], ["Ga", 0.6655, 0.6675, 0.0535], ["Ga", 0.8353, 0.0012, 0.0522], ["Ga", 0.6671, 0.1657, 0.0529], ["Ga", 0.8317, 0.4981, 0.0519], ["Ga", 0.9979, 0.8311, 0.0516], ["Ga", 0.0015, 0.3322, 0.0516], ["N", 0.0, 0.5, 0.0658], ["N", 0.1667, 0.8333, 0.0658], ["N", 0.0, 0.0, 0.0658], ["N", 0.1667, 0.3333, 0.0658], ["N", 0.3333, 0.6667, 0.0658], ["N", 0.3333, 0.1667, 0.0658], ["N", 0.5, 0.5, 0.0658], ["N", 0.6667, 0.8333, 0.0658], ["N", 0.5, 0.0, 0.0658], ["N", 0.6667, 0.3333, 0.0658], ["N", 0.8333, 0.6667, 0.0658], ["N", 0.8333, 0.1667, 0.0658], ["Ga", 0.0, 0.5, 0.1056], ["Ga", 0.1667, 0.8333, 0.1056], ["Ga", 0.0, 0.0, 0.1056], ["Ga", 0.1667, 0.3333, 0.1056], ["Ga", 0.3333, 0.6667, 0.1056], ["Ga", 0.3333, 0.1667, 0.1056], ["Ga", 0.5, 0.5, 0.1056], ["Ga", 0.6667, 0.8333, 0.1056], ["Ga", 0.5, 0.0, 0.1056], ["Ga", 0.6667, 0.3333, 0.1056], ["Ga", 0.8333, 0.6667, 0.1056], ["Ga", 0.8333, 0.1667, 0.1056], ["N", 0.1667, 0.6667, 0.1186], ["N", 0.3333, 1.0, 0.1186], ["N", 0.1667, 0.1667, 0.1186], ["N", 0.3333, 0.5, 0.1186], ["N", 0.5, 0.8333, 0.1186], ["N", 0.5, 0.3333, 0.1186], ["N", 0.6667, 0.6667, 0.1186], ["N", 0.8333, 1.0, 0.1186], ["N", 0.6667, 0.1667, 0.1186], ["N", 0.8333, 0.5, 0.1186], ["N", 0.0, 0.8333, 0.1186], ["N", 1.0, 0.3333, 0.1186], ["Ga", 0.1667, 0.6667, 0.1583], ["Ga", 0.3333, 1.0, 0.1583], ["Ga", 0.1667, 0.1667, 0.1583], ["Ga", 0.3333, 0.5, 0.1583], ["Ga", 0.5, 0.8333, 0.1583], ["Ga", 0.5, 0.3333, 0.1583], ["Ga", 0.6667, 0.6667, 0.1583], ["Ga", 0.8333, 1.0, 0.1583], ["Ga", 0.6667, 0.1667, 0.1583], ["Ga", 0.8333, 0.5, 0.1583], ["Ga", 0.0, 0.8333, 0.1583], ["Ga", 1.0, 0.3333, 0.1583], ["N", 0.0, 0.5, 0.1713], ["N", 0.1667, 0.8333, 0.1713], ["N", 0.0, 0.0, 0.1713], ["N", 0.1667, 0.3333, 0.1713], ["N", 0.3333, 0.6667, 0.1713], ["N", 0.3333, 0.1667, 0.1713], ["N", 0.5, 0.5, 0.1713], ["N", 0.6667, 0.8333, 0.1713], ["N", 0.5, 0.0, 0.1713], ["N", 0.6667, 0.3333, 0.1713], ["N", 0.8333, 0.6667, 0.1713], ["N", 0.8333, 0.1667, 0.1713], ["Ga", 0.0, 0.5, 0.2111], ["Ga", 0.1667, 0.8333, 0.2111], ["Ga", 0.0, 0.0, 0.2111], ["Ga", 0.1667, 0.3333, 0.2111], ["Ga", 0.3333, 0.6667, 0.2111], ["Ga", 0.3333, 0.1667, 0.2111], ["Ga", 0.5, 0.5, 0.2111], ["Ga", 0.6667, 0.8333, 0.2111], ["Ga", 0.5, 0.0, 0.2111], ["Ga", 0.6667, 0.3333, 0.2111], ["Ga", 0.8333, 0.6667, 0.2111], ["Ga", 0.8333, 0.1667, 0.2111], ["N", 0.1667, 0.6667, 0.2241], ["N", 0.3333, 1.0, 0.2241], ["N", 0.1667, 0.1667, 0.2241], ["N", 0.3333, 0.5, 0.2241], ["N", 0.5, 0.8333, 0.2241], ["N", 0.5, 0.3333, 0.2241], ["N", 0.6667, 0.6667, 0.2241], ["N", 0.8333, 1.0, 0.2241], ["N", 0.6667, 0.1667, 0.2241], ["N", 0.8333, 0.5, 0.2241], ["N", 0.0, 0.8333, 0.2241], ["N", 1.0, 0.3333, 0.2241], ["H", 0.3333, 1.0, 0.2449], ["H", 0.1667, 0.1667, 0.2449], ["H", 0.3333, 0.5, 0.2449], ["H", 0.5, 0.8333, 0.2449], ["H", 0.6667, 0.6667, 0.2449], ["H", 0.6667, 0.1667, 0.2449], ["H", 0.8333, 0.5, 0.2449], ["H", 0.0, 0.8333, 0.2449], ["H", 1.0, 0.3333, 0.2449], ["O", 0.8466, 0.7736, 0.8748], ["P", 0.0005, 0.0441, 0.8129], ["Ba", 0.8855, 0.7456, 0.7753], ["O", 0.0345, 0.5311, 0.9613], ["P", 0.5681, 0.9122, 0.7069], ["O", 0.1608, 0.8085, 0.7623], ["O", 0.0148, 0.9662, 0.9592], ["O", 0.943, 0.002, 0.669], ["O", 0.1695, 0.2973, 0.7218], ["O", 0.2965, 0.6378, 0.9656], ["O", 0.2239, 0.6293, 0.7458], ["O", 0.0241, 0.8647, 0.698], ["O", 0.3355, 0.7674, 0.7905], ["O", 0.0981, 0.9929, 0.8012], ["O", 0.2978, 0.6987, 0.6077], ["P", 0.4997, 0.4278, 0.8945], ["O", 0.8914, 0.7045, 0.6075], ["N", 0.8303, 0.4698, 0.7847], ["Ba", 0.3877, 0.034, 0.9235], ["O", 0.6911, 0.1969, 0.7791], ["O", 0.4405, 0.9274, 0.7151], ["N", 0.1088, 0.5869, 0.7941], ["O", 0.4078, 0.3542, 0.794], ["P", 0.6802, 0.008, 0.9509], ["Ba", 0.3416, 0.0841, 0.7754], ["O", 0.6425, 0.3403, 0.605], ["N", 0.1616, 0.8341, 0.6068], ["P", 0.3197, 0.3196, 0.7197], ["Ba", 0.0995, 0.28, 0.9321], ["Ba", 0.6401, 0.9503, 0.7878], ["O", 0.3006, 0.5544, 0.819], ["O", 0.5035, 0.3062, 0.9089], ["Ba", 0.9557, 0.246, 0.6925], ["O", 0.0271, 0.1832, 0.8005], ["O", 0.6978, 0.4314, 0.6969], ["P", 0.1787, 0.6575, 0.952], ["O", 0.5137, 0.2189, 0.9718], ["Ba", 0.2287, 0.3321, 0.8511], ["O", 0.3685, 0.4357, 0.9032], ["P", 0.0453, 0.3858, 0.6269], ["O", 0.1911, 0.7961, 0.9622], ["Ba", 0.6225, 0.3449, 0.8286], ["O", 0.2018, 0.6574, 0.9218], ["O", 0.5326, 0.9818, 0.9619], ["P", 0.8005, 0.6729, 0.8982], ["Ba", 0.1808, 0.3853, 0.771], ["O", 0.8561, 0.7702, 0.9264], ["P", 0.5037, 0.3237, 0.6172], ["O", 0.0176, 0.9667, 0.6066], ["P", 0.5076, 0.4277, 0.7693], ["O", 0.9488, 0.0257, 0.9146], ["O", 0.9914, 0.4688, 0.609], ["P", 0.7273, 0.3354, 0.765], ["O", 0.0387, 0.3077, 0.8846], ["O", 0.4927, 0.4534, 0.6078], ["O", 0.3018, 0.321, 0.972], ["O", 0.4902, 0.4053, 0.8636], ["Ba", 0.1781, 0.7451, 0.6994], ["O", 0.6723, 0.0499, 0.6917], ["O", 0.6254, 0.1593, 0.8608], ["O", 0.1286, 0.4734, 0.6513], ["P", 0.0258, 0.8402, 0.6169], ["Ba", 0.8112, 0.0575, 0.873], ["O", 0.431, 0.9594, 0.6103], ["Ba", 0.4043, 0.5803, 0.6439], ["O", 0.524, 0.7877, 0.6866], ["O", 0.8701, 0.5824, 0.8991], ["O", 0.1472, 0.3585, 0.609], ["O", 0.6924, 0.04, 0.5955], ["Ba", 0.8147, 0.5074, 0.6479], ["O", 0.9175, 0.2527, 0.637], ["P", 0.9424, 0.5243, 0.808], ["O", 0.5239, 0.33, 0.6475], ["Ba", 0.5014, 0.6876, 0.9286], ["O", 0.9487, 0.6542, 0.8207], ["N", 0.8012, 0.3463, 0.7359], ["O", 0.5959, 0.7524, 0.6092], ["O", 0.2255, 0.7174, 0.8403], ["P", 0.9889, 0.9284, 0.9285], ["Ba", 0.4977, 0.1781, 0.6921], ["P", 0.1995, 0.7003, 0.7691], ["O", 0.8463, 0.9287, 0.8078], ["O", 0.6821, 0.8746, 0.9634], ["Ba", 0.7203, 0.4048, 0.9396], ["O", 0.43, 0.0712, 0.8258], ["Ba", 0.7133, 0.9615, 0.6418], ["O", 0.1144, 0.9324, 0.9148], ["P", 0.2984, 0.8295, 0.6203], ["O", 0.6358, 0.8862, 0.7321], ["O", 0.932, 0.421, 0.8294], ["P", 0.4938, 0.0268, 0.8499], ["P", 0.9413, 0.8666, 0.6741], ["O", 0.8621, 0.609, 0.7298], ["O", 0.9452, 0.4927, 0.6953], ["O", 0.3743, 0.1913, 0.6068], ["P", 0.2489, 0.6551, 0.8156], ["O", 0.3141, 0.1779, 0.7237], ["N", 0.6359, 0.5771, 0.9036], ["P", 0.8273, 0.4722, 0.7155], ["O", 0.7965, 0.7378, 0.6704], ["O", 0.5438, 0.9279, 0.8392], ["Ba", 0.6213, 0.6313, 0.7142], ["O", 0.0319, 0.0661, 0.844], ["O", 0.3904, 0.3922, 0.693], ["Ba", 0.0472, 0.5286, 0.8775], ["O", 0.6508, 0.9776, 0.9203], ["N", 0.5798, 0.3341, 0.763], ["O", 0.3812, 0.965, 0.8725], ["N", 0.8104, 0.1546, 0.9593], ["O", 0.6145, 0.5826, 0.7743], ["N", 0.4098, 0.4259, 0.7444], ["Ba", 0.1133, 0.8839, 0.8545], ["O", 0.0305, 0.8412, 0.6485], ["O", 0.6607, 0.5479, 0.9718], ["O", 0.2914, 0.8192, 0.6507]]}, "definitions": "The barrier for holes is the channel's valence edge less the insulator's, and that for electrons is the insulator's conduction edge less the channel's. By our own rule, the glass's valence edge passes over one filled level for every 20 anions, which in oxides usually puts it 0.2 to 0.7 eV under the highest, and with nitrogen can put it further. Its conduction edge passes over up to as many empty levels that are spread over fewer than ten atoms.", "run_times": ["r²SCAN and HSE06 on the channel's crystal (4 atoms): 11 s on 16 vCPUs (Intel Xeon).", "melt, quench and vibrations of the glass with PET-MAD, 6 runs (101 atoms): 1,425 to 1,992 s each on 4 vCPUs (AMD EPYC).", "r²SCAN relaxation of the glass in the DFT code, 4 runs (101 atoms): 252 to 942 s each on 16 vCPUs (Intel Xeon).", "levels of the glass in the DFT code, once with HSE06 and twice with dielectric-dependent PBE0, 4 runs (101 atoms): 474 to 612 s each on 16 vCPUs (Intel Xeon).", "r²SCAN relaxation of the glass in the DFT code, with no result, 2 runs: 806 to 1,921 s each on 16 vCPUs (Intel Xeon).", "melt and quench of the insulator on the channel with PET-MAD, 10 runs (283 atoms): 551 to 1,664 s each on 16 vCPUs (AMD EPYC, Intel Xeon).", "r²SCAN relaxation of the stack in the DFT code, 10 runs (373 atoms): 725 to 2,086 s each on 16 vCPUs (Intel Xeon)."]}